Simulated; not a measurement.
{"formula": "RbF", "space_group": "Fm-3m", "property": "Raman spectrum", "method": {"name": "harmonic modes at Γ, from force constants and Born charges by perturbation theory in r²SCAN", "program": "Our DFT code, with our own scripts for the modes and their symmetries", "known_error": "In our tests on 40 insulators, half of 110 measured Raman lines were met within 1.4%, and nine in ten within 7%."}, "notes": ["The remaining notes are on the crystal's structure and ground state.", "The gap of a halide in r²SCAN is typically 25 to 35% too narrow, by our tests."], "values": {"lines_allowed_by_symmetry": 0, "strongest_line_cm-1": null, "strongest_line_percent_of_area": null, "strongest_line_efficiency_1e-9_per_cm_per_sr": 0, "total_efficiency_1e-9_per_cm_per_sr": 0, "lines": [], "optical_modes_by_where_symmetry_allows_them": {"infrared": "T1u"}, "mean_electronic_permittivity": 2.04}, "measured": ["The measured highest infrared-active phonon that isn't an LO mode is 156 cm⁻¹, by far-infrared transmission, on a film (Fuller, thesis, 1965).", "A measured frequency includes anharmonicity, which a harmonic one leaves out, and a mode that the measurement doesn't see can lie higher.", "Measured: electronic permittivity 1.9 (NaCl type, infrared reflectivity oscillator fit).", "Measured: electronic permittivity 1.86 (rocksalt, long-wavelength electronic)."], "structure": {"cell": {"a": 5.635}, "sites": [["Rb", "4a", 0, 0, 0], ["F", "4b", 0.5, 0.5, 0.5]], "relaxed_in": "r²SCAN", "starting_structure": "a measured one from the Crystallography Open Database"}, "ground_state": {"method": "r²SCAN", "program": "our DFT code", "energy_above_hull_meV_per_atom": 0, "magnetic_order": "none"}, "repeats": [{"of": "the Raman spectrum", "report": ["Where the record gives no value, any figure that this repeat has for it isn't a value either.", "The force constants were calculated again, by displacements in VASP with r²SCAN, on the first calculation's structure, with no atom relaxed again. The highest mode lies at 158 cm⁻¹. There is no Raman line."]}], "notes_on_the_results": {"notes": ["There is no first-order Raman line. Weaker scattering by pairs of phonons isn't calculated.", "A separate calculation of its harmonic spectrum, by frozen waves, found no imaginary mode at its own wavevectors."]}, "run_times": {"this_property": ["Our DFT code, r²SCAN DFPT Γ-point phonons, permittivity and Born charges with their ground state (2 atoms, 6×6×6 k-mesh, further k-points of its own for the field's response): 15 s on 4 vCPUs (Intel Xeon)."]}}